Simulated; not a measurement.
{"formula": "Sr2CeYCu2RuO10", "space_group": "I4mm", "property": "electric field gradients and quadrupole couplings", "method": {"name": "r²SCAN+U (U = 3 eV on Cu)", "program": "dft", "known_error": "In our tests on 74 crystals, none a known magnet or with a U, 83 quadrupole couplings lay typically 10% from the measured ones, but small ones can be far off, and in four salts with nearly degenerate d orbitals Fe's Mössbauer splittings were mostly 1.6 to 3 times too large."}, "notes": ["The gradients are for atoms at rest. Vzz is the tensor's principal value of largest size. A coupling is the size of eQVzz/h, for the isotope's tabulated quadrupole moment Q (Stone, IAEA, INDC(NDS)-0833, 2021). A site's number counts its element's sites in the structure's order.", "Spin–orbit coupling is left out, which can move the gradients at and beside Ce. In our tests it moved some heavy elements' by next to nothing, and Bi's in Bi₂Se₃ by over half.", "The gradients are those of the magnetic state, whose order, uneven filling of the orbitals or slight distortion can give a site a gradient or an asymmetry that the structure's symmetry forbids. Where it makes a site's atoms differ, the largest is given. An NQR line leaves out the hyperfine field of that order, which would split it.", "The remaining notes are on the crystal's structure and ground state.", "r²SCAN+U can choose the wrong magnetic order, or give one to a crystal that really has none.", "Where Cu is beyond divalent, the gap and the moments can be false: r²SCAN with a U gave both to LaCuO₃, whose films are paramagnetic metals (Wang et al., arXiv:2504.07369, 2025)."], "caution": "The crystal's structure or ground state is in some doubt; see the notes after the results.", "structure": {"cell": {"a": 3.845, "c": 28.439}, "sites": [["Sr", "2a", 0, 0, 0], ["Sr", "2a", 0, 0, 0.158], ["Ce", "2a", 0, 0, 0.2883], ["Y", "2a", 0, 0, 0.8776], ["Cu", "2a", 0, 0, 0.4352], ["Cu", "2a", 0, 0, 0.7259], ["Ru", "2a", 0, 0, 0.5814], ["O", "2a", 0, 0, 0.514], ["O", "2a", 0, 0, 0.6501], ["O", "4b", 0, 0.5, 0.0825], ["O", "4b", 0, 0.5, 0.233], ["O", "4b", 0, 0.5, 0.3311], ["O", "4b", 0, 0.5, 0.4306]], "relaxed_in": "r²SCAN+U (U = 3 eV on Cu)", "starting_structure": "a calculated one from the Materials Project"}, "values": {"sites": {"Sr1": {"Vzz_1e21_V_per_m2": 2.45, "asymmetry": 0.0, "isotope": "87Sr", "quadrupole_coupling_size_MHz": 18.1, "highest_NQR_line_MHz": 3.01}, "Sr2": {"Vzz_1e21_V_per_m2": 2.95, "asymmetry": 0.0, "isotope": "87Sr", "quadrupole_coupling_size_MHz": 21.7, "highest_NQR_line_MHz": 3.62}, "Ce": {"Vzz_1e21_V_per_m2": null}, "Y": {"Vzz_1e21_V_per_m2": -0.58, "asymmetry": 0.0}, "Cu1": {"Vzz_1e21_V_per_m2": -9.52, "asymmetry": 0.0, "Vzz_axis": "along c", "isotope": "63Cu", "quadrupole_coupling_size_MHz": 50.7, "highest_NQR_line_MHz": 25.3}, "Cu2": {"Vzz_1e21_V_per_m2": -12.4, "asymmetry": 0.0, "Vzz_axis": "along c (towards a neighbouring O)", "isotope": "63Cu", "quadrupole_coupling_size_MHz": 65.8, "highest_NQR_line_MHz": 32.9}, "Ru": {"Vzz_1e21_V_per_m2": -12.1, "asymmetry": 0.0, "isotope": "101Ru", "quadrupole_coupling_size_MHz": 134, "highest_NQR_line_MHz": 40.3}, "O1": {"Vzz_1e21_V_per_m2": 6.86, "asymmetry": 0.0, "isotope": "17O", "quadrupole_coupling_size_MHz": 4.25, "highest_NQR_line_MHz": 1.27}, "O2": {"Vzz_1e21_V_per_m2": 7.13, "asymmetry": 0.0, "isotope": "17O", "quadrupole_coupling_size_MHz": 4.42, "highest_NQR_line_MHz": 1.32}, "O3": {"Vzz_1e21_V_per_m2": 10.6, "asymmetry": 0.12, "isotope": "17O", "quadrupole_coupling_size_MHz": 6.56, "highest_NQR_line_MHz": 1.96}, "O4": {"Vzz_1e21_V_per_m2": 8.4, "asymmetry": 0.18, "isotope": "17O", "quadrupole_coupling_size_MHz": 5.2, "highest_NQR_line_MHz": 1.55}, "O5": {"Vzz_1e21_V_per_m2": -0.99, "asymmetry": 0.63, "isotope": "17O", "quadrupole_coupling_size_MHz": 0.613, "highest_NQR_line_MHz": 0.172}, "O6": {"Vzz_1e21_V_per_m2": 9.36, "asymmetry": 0.19, "isotope": "17O", "quadrupole_coupling_size_MHz": 5.79, "highest_NQR_line_MHz": 1.72}}}, "ground_state": {"method": "r²SCAN+U", "program": "dft", "energy_above_hull_meV_per_atom": 37, "magnetic_order": "antiferromagnetic"}, "notes_on_the_results": {"notes": ["In 10²¹ V/m², Vzz comes out as +0.02 (asymmetry 0.03) at Ce. That isn't given as a value, since the f shell may be partly filled, and this calculation can't be relied on for which of its orbitals are filled.", "By Löwdin's projections, Cu1's d orbitals hold 9.31 electrons, and dxy + dx²−y² − (dxz + dyz)/2 − dz² is −0.55, with z along the axis of Vzz; Cu2's d orbitals hold 9.30 electrons, and dxy + dx²−y² − (dxz + dyz)/2 − dz² is −0.56, with z along the axis of Vzz. These counts move charge from anions to cations, so they compare only between sites with like neighbours, and to about 0.03 electron. A positive imbalance makes Vzz more positive, but uneven p orbitals, which aren't counted, often outweigh it.", "The remaining notes are on the crystal's structure and ground state.", "The electrons with a U may settle in several states, and this is the lowest that a search found in this cell.", "The crystal has moments on Ru, which has no U, and in our tests on such compounds so narrow a gap in r²SCAN+U was typically a seventh of HSE06's.", "The ground state leaves out spin–orbit coupling, which is strong on Ru, and can change or remove the moments, and with them the order and any gap."]}, "run_times": {"this_property": ["r²SCAN+U single point with electric field gradients (34 atoms, 100 k-points, spin-polarised): 3.0 min on 16 vCPUs (Intel Xeon).", "r²SCAN+U single point (34 atoms, 100 k-points, spin-polarised): 2.8 min on 16 vCPUs (Intel Xeon).", "Together these used 93 vCPU-minutes."]}}